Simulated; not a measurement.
{"formula": "KHg(SO4)2", "space_group": "P-3", "property": "band gap", "method": {"name": "HSE06, without phonons or spin–orbit coupling", "program": "dft", "known_error": "In our tests HSE06 and r²SCAN disagreed on which magnets are half-metals, as on Co₂MnSi and Co₂FeSi, and we have no test of one spin's gap against measurement."}, "notes": ["HSE06 exaggerates a metal's splitting of the spins, and can make a half-metal of one that really has no such gap, or no moments.", "The calculation keeps the crystal's symmetry, so it could miss a gap that needs orbitals or charges to order, or atoms to pair.", "The remaining notes are on the crystal's structure and ground state.", "Without a U, r²SCAN can turn an insulating oxide or halide with moments into a metal.", "r²SCAN can give a metal moments that are too large, or that the real one lacks, and can choose the wrong order."], "caution": "The crystal's structure or ground state is in some doubt; see the notes after the results.", "structure": {"cell": {"a": 4.911, "c": 8.371}, "sites": [["K", "1a", 0, 0, 0], ["Hg", "1b", 0, 0, 0.5], ["S", "2d", "1/3", "2/3", 0.2646], ["O", "2d", "1/3", "2/3", 0.0905], ["O", "6g", 0.0475, 0.3819, 0.3251]], "relaxed_in": "r²SCAN", "starting_structure": "a calculated one from the Alexandria database"}, "values": {"band_gap_eV": 0.0, "gap_of_one_spin_eV": 5.17, "sizes_of_the_largest_moments_within_atomic_spheres_μB": {"O": 0.12, "Hg": 0.1}}, "ground_state": {"method": "r²SCAN", "program": "dft", "energy_above_hull_meV_per_atom": 90, "band_gap_eV": 0.0, "band_gap_with_spin_orbit_eV": 0.0, "magnetic_order": "ferromagnetic", "kind_of_order_is_decided_in_this_method": false}, "notes_on_the_results": {"notes": ["It is a half-metal in HSE06: the majority spin has a gap of 5.17 eV, with the Fermi level about 0.5 eV above the gap's lower edge.", "In r²SCAN it is a half-metal too.", "The remaining notes are on the crystal's structure and ground state.", "The magnetic order is undecided, since a rougher run with opposed spins, which are slight within the atomic spheres, ended near or below parallel spins and wasn't followed up.", "The ground state's Fermi level lies about 0.2 eV below a gap of about 3.5 eV, with 1 hole between them for every 12 atoms."]}, "run_times": {"this_property": ["HSE06 single point with band energies (12 atoms, 144 k-points, bands at 8 k-points, spin-polarised): 2.0 min on 16 vCPUs (Intel Xeon)."]}}